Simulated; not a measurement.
{"formula": "NaAg2PSe4", "space_group": "I-42m", "property": "spin–orbit splittings at the band edges", "method": {"name": "r²SCAN with spin–orbit coupling", "program": "dft", "known_error": "In our tests on 11 semiconductors with no atom heavier than tellurium, r²SCAN's split-off energies were typically 5% under the measured ones (in Carrier and Wei, arXiv:cond-mat/0403409), while its gaps are usually too narrow, and its spin splittings have had only one test against measurement (Sakano et al., arXiv:1205.3005)."}, "notes": ["The bands, and so the gap, were made self-consistent with spin–orbit coupling, with no atom moved.", "Coordinates of k are in the reciprocal axes of the conventional cell.", "The remaining notes are on the crystal's structure and ground state.", "r²SCAN+rVV10 puts Cu's and Ag's filled d levels too high, so such a compound's gap is typically 0.6 to 1.1 eV too narrow, and can close."], "structure": {"cell": {"a": 6.784, "c": 8.635}, "sites": [["Na", "2a", 0, 0, 0], ["Ag", "4d", 0, 0.5, 0.25], ["P", "2b", 0, 0, 0.5], ["Se", "8i", 0.1939, 0.1939, 0.3598]], "relaxed_in": "r²SCAN+rVV10", "starting_structure": "a calculated one from the Open Quantum Materials Database"}, "values": {"r²SCAN_gap_without_the_coupling_eV": 0.87, "r²SCAN_gap_with_the_coupling_eV": 0.87, "valence_top_at": "near k = (0.01, 0, 0.99)", "conduction_bottom_at": "Γ", "valence_spin_splitting_meV": 3, "valence_spin_splitting_coefficient_α_eV_Å": 0.15, "conduction_spin_splitting_meV": 0, "conduction_spin_splitting_coefficient_α_eV_Å": 0.06}, "ground_state": {"method": "r²SCAN+rVV10", "program": "dft", "energy_above_hull_meV_per_atom": 32, "magnetic_order": "none"}, "notes_on_the_results": {"notes": ["Without the coupling, neither edge is a threefold level that lies clear of the other bands, so no split-off energy is given.", "Spins at the valence edge: the band's two branches lie 2.8 meV apart. The edge lies 0.012 Å⁻¹ from the zone-boundary point k = (0, 0, 1), where time reversal makes them meet, and under 1 meV higher than the band there. Near that point they part by 2αk, with a linear coefficient α of 0.15 eV Å across [0 0 1] and next to nothing along it. The spins turn the opposite way to k as k goes round the point, in Dresselhaus's pattern. Their component along any one axis makes up at most 50% of their squared length, with each direction of k weighted by its splitting squared. Rashba's pattern makes up 0% of the spins' squared length, with the same weights.", "Spins at the conduction edge: the band's two branches lie within 1 meV of each other. Near Γ they part by 2αk, with a linear coefficient α of 0.06 eV Å across [0 0 1] and next to nothing along it. The spins turn the opposite way to k as k goes round the point, in Dresselhaus's pattern. Their component along any one axis makes up at most 50% of their squared length, with each direction of k weighted by its splitting squared. Rashba's pattern makes up 0% of the spins' squared length, with the same weights."]}, "run_times": {"this_property": ["r²SCAN single point, 2 runs (8 atoms): 14 s (75 k-points) and 21 s (192 k-points) on 4 vCPUs (Intel Xeon).", "r²SCAN single point with band energies, 2 runs (8 atoms, 5×5×5 k-mesh): 10 s (bands at 6 k-points) and 20 s (bands at 66 k-points) on 4 vCPUs (Intel Xeon).", "r²SCAN+SOC single point with band energies (8 atoms, 72 k-points, with a search for the band edges over many further k-points): 34 s on 16 vCPUs (Intel Xeon).", "Together these used 13 vCPU-minutes."]}}